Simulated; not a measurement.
{"molecule": "BeMe2", "what": "How dimethylberyllium ionises, takes up an electron and breaks into ions, in the gas", "formula": "C2H6Be", "ligands": {"Me": "methyl"}, "about": "Each species is calculated as one molecule in vacuum, in its lowest form found. Molecules are chosen to fill series, and some have never been made.", "series": ["The ions of MMe2, in the gas", "The ions of BeX2, in the gas", "Ions by the loss of Me from MMe2, in the gas", "Ions by the loss of X from BeX2, in the gas"], "method": {"program": "PySCF 2.15.1, with density fitting. Our own code converges most of its orbitals, by direct minimisation, moves the atoms, and does some of its sums in a faster order.", "structures": "Relaxed in ωB97X-D3(BJ) and def2-TZVP (def2-SVP on C and H past 12 atoms), with core potentials beyond Kr, and with diffuse s and p functions for an anion. Differences of its forces gave the harmonic vibrations. Hirshfeld's charges and spins rest on spherical, spin-restricted Hartree–Fock atoms in their ground configurations, with fractional fillings.", "search": "A neutral's shapes, conformers and spins were searched with the learned potential OrbMol-v2, and then with DFT. Each ion was relaxed in its likely spins, first in def2-SVP, from the neutral's structure, from forms that the potential proposed and, with up to 8 atoms, from stretched and bent ones. It's the lowest form that any start reached, even if its bonds changed. Other isomers weren't searched for, and may lie lower.", "energies": "Differences of single points on those structures, with all electrons and scalar relativity (X2C), in x2c-TZVPPall with diffuse s, p and d functions (on H, x2c-TZVPall with a diffuse s). Each electronic state is the lowest found in ωB97X-D3(BJ), and the other methods start from it. Open shells are unrestricted, and so is a singlet where that was found to lower it. The main method is ωB97M-V, whose VV10 term is added after convergence, and B2GP-PLYP is a double hybrid. Each species has the spin that is lowest in ωB97M-V, unless all three other functionals put another lower. PBE0, and r²SCAN more so, tend to spread a hole or an extra electron too widely, which makes such ions too stable. An anion counts only if it holds its electron, in ωB97M-V and at its own structure, since the energy of one that doesn't depends on the basis.", "CCSD(T)": "On BHandHLYP's determinant of the same state, in x2c-QZVPPall with diffuse s to f functions (on H, x2c-TZVPPall with diffuse s and p). The empty orbitals are cut to the natural ones with fillings over about 10⁻⁴, and MP2 adds the rest. The valence is correlated, with the outer core of groups 1 to 12 and the filled d shell of groups 13 and 14. It isn't extrapolated to a complete basis.", "shared_terms": "Every method's value includes the same spin–orbit shift, from two-component X2C with Boettger's screening, in a split-valence basis, with 30% exact and 70% non-collinear Slater exchange, whose spin part is scaled where a transition metal's spin would otherwise change. In tests that scaling itself lowered a state by up to 0.14 eV (2% of an ionisation energy), and which states had it isn't recorded. The shift can also miss much of a degenerate level's lowering, which matters most in small radicals of heavy metals. Adiabatic values and thresholds are for 0 K, with the same unscaled zero-point energies. Vertical ones have none. An affinity is positive where the anion lies below the neutral.", "neutrals_whose_search_was_refined_in_PBE0-D3(BJ)_in_dft": ["BeMe2", "BeMe", "CH3"]}, "checks_against_measurements": ["On 58 measured vertical ionisation energies of main-group molecules (all closed-shell, and mostly halides, hydrides and organics), ωB97M-V is off by a mean of 0.14 eV (1.3%), which passes the limit of 3% that was set beforehand, as do its trends. It had no case like this one, so this counts as unchecked.", "On 34 measured adiabatic ionisation energies of main-group molecules (mostly small hydrides, halides and alkyls, and none of Ga, In, Sn or Zn), ωB97M-V is off by a mean of 0.16 eV (1.6%), which passes the limit of 3% that was set beforehand, as do its trends. It had no case like this one, so this counts as unchecked.", "On 16 measured thresholds of dissociative ionisation (of halomethanes, three hydrides and three carbonyls), ωB97M-V is off by a mean of 0.25 eV (2.1%), which passes the limit of 3% that was set beforehand, as do its trends. It had no case like this one, so this counts as unchecked.", "Vertical affinities and the other thresholds have no check of their own."], "check_of_the_search": "120 of these molecules, of up to 25 atoms, were drawn at random and calculated again from other starts, with twice the search. Of 63 main-group ones, 59 kept their ionisation energies and adiabatic affinity within 0.05 eV (about 0.5% of an ionisation energy), and in 1 a value changed by over 0.2 eV or only one search found the ion. Of 57 with a transition metal, 54 kept their ionisation energies and adiabatic affinity within 0.05 eV (about 0.5% of an ionisation energy), and in none a value changed by over 0.2 eV or only one search found the ion.", "check_in_a_second_code": "Psi4 1.11 repeated ωB97M-V's single points for 56 small molecules drawn at random, from its own first guess and with no search for the electronic state. Of 99 adiabatic ionisation energies and affinities, 88 agree within 0.02 eV (about 0.2% of an ionisation energy, or 1% of an affinity), and 9 differ by over 0.1 eV. In 8 of those Psi4's total energies are the higher, as they would be if it stopped in a higher state. The median difference is 0.3 meV. ", "ionisation": {"vertical_ionisation_energy": {"eV": {"ωB97M-V": 10.53, "PBE0-D3(BJ)": 10.29, "r²SCAN-D4": 10.12, "B2GP-PLYP-D3(BJ)": 10.49, "CCSD(T)": 10.66}, "agreement": "They agree on its sign, and span 0.54 eV (5% of ωB97M-V's).", "of_which_eV": {"spin–orbit": 0.0}}, "adiabatic_ionisation_energy": {"eV": {"ωB97M-V": 9.98, "PBE0-D3(BJ)": 9.8, "r²SCAN-D4": 9.65, "B2GP-PLYP-D3(BJ)": 9.9, "CCSD(T)": 10.01}, "agreement": "They agree on its sign, and span 0.36 eV (4% of ωB97M-V's).", "of_which_eV": {"zero-point": -0.11, "spin–orbit": 0.0}}, "the_ion's_relaxation_from_the_neutral's_structure_in_ωB97M-V_eV": -0.45, "the_orbital_that_is_emptied_in_ωB97M-V": {"percent_on": {"C 2p": 84, "C 2s": 6, "beyond the free atoms' filled and partly filled shells": 7}, "rms_radius_Å": 1.8, "without_that_electron_it_is_a": "doublet"}}, "attachment": {"notes": ["At the neutral's structure, BeMe2⁻ isn't bound in these calculations, so no vertical affinity is given.", "No form of BeMe2⁻ was found that holds its electron and lies less than 1 eV above BeMe2, in ωB97X-D3(BJ) and without zero-point energy."]}, "breaking": {"a_threshold_is": "The least energy that an electron has to bring, for two parts at rest in their lowest forms. An ion can appear later than that, since no barrier or rate of breaking is calculated, and attachment happens only at the molecule's resonances, which aren't calculated either. A negative threshold means that the step gives out energy. To break a bond into neutrals or an ion pair, an electron usually has to excite the molecule first, which can take several eV more than the energy given. Only the breaks that are listed were calculated, and another, such as one within a ligand or the loss of H2 or HX, may need less.", "breaks": [{"parts": [{"species": "BeMe", "name": "methylberyllium", "spins": {"BeMe": "doublet", "BeMe⁺": "singlet", "BeMe⁻": "singlet"}, "in_ωB97M-V_eV": {"adiabatic ionisation energy": 7.62, "adiabatic electron affinity": 0.65}}, {"species": "CH3", "name": "methyl radical", "spins": {"CH3": "doublet", "CH3⁺": "singlet", "CH3⁻": "singlet"}, "in_ωB97M-V_eV": {"adiabatic ionisation energy": 9.74, "adiabatic electron affinity": 0.05}}], "thresholds": [{"bond dissociation energy at 0 K": "BeMe2 → BeMe + CH3", "eV": {"ωB97M-V": 4.14, "PBE0-D3(BJ)": 3.85, "r²SCAN-D4": 3.68, "B2GP-PLYP-D3(BJ)": 3.88, "CCSD(T)": 4.0}, "agreement": "They agree on its sign, and span 0.46 eV (11% of ωB97M-V's).", "of_which_eV": {"zero-point": -0.19, "spin–orbit": 0.0}}, {"dissociative ionisation": "e⁻ + BeMe2 → BeMe⁺ + CH3 + 2 e⁻", "eV": {"ωB97M-V": 11.77, "PBE0-D3(BJ)": 11.78, "r²SCAN-D4": 11.61, "B2GP-PLYP-D3(BJ)": 11.73, "CCSD(T)": 11.85}, "agreement": "They agree on its sign, and span 0.24 eV (2% of ωB97M-V's).", "of_which_eV": {"zero-point": -0.18, "spin–orbit": 0.0}, "dissociation_energy_of_BeMe2⁺_into_these_in_ωB97M-V_eV": 1.79}, {"dissociative ionisation": "e⁻ + BeMe2 → BeMe + CH3⁺ + 2 e⁻", "eV": {"ωB97M-V": 13.88, "PBE0-D3(BJ)": 13.84, "r²SCAN-D4": 13.83, "B2GP-PLYP-D3(BJ)": 13.66, "CCSD(T)": 13.81}, "agreement": "They agree on its sign, and span 0.22 eV (2% of ωB97M-V's).", "of_which_eV": {"zero-point": -0.15, "spin–orbit": 0.0}, "dissociation_energy_of_BeMe2⁺_into_these_in_ωB97M-V_eV": 3.9}, {"dissociative attachment": "e⁻ + BeMe2 → BeMe⁻ + CH3", "eV": {"ωB97M-V": 3.49, "PBE0-D3(BJ)": 3.36, "r²SCAN-D4": 3.27, "B2GP-PLYP-D3(BJ)": 3.41, "CCSD(T)": 3.33}, "agreement": "They agree on its sign, and span 0.22 eV (6% of ωB97M-V's).", "of_which_eV": {"zero-point": -0.22, "spin–orbit": 0.0}}, {"dissociative attachment": "e⁻ + BeMe2 → BeMe + CH3⁻", "eV": {"ωB97M-V": 4.09, "PBE0-D3(BJ)": 3.92, "r²SCAN-D4": 3.81, "B2GP-PLYP-D3(BJ)": 3.93, "CCSD(T)": 3.95}, "agreement": "They agree on its sign, and span 0.28 eV (7% of ωB97M-V's).", "of_which_eV": {"zero-point": -0.22, "spin–orbit": 0.0}}, {"ion pair": "e⁻ + BeMe2 → BeMe⁺ + CH3⁻ + e⁻", "eV": {"ωB97M-V": 11.71, "PBE0-D3(BJ)": 11.86, "r²SCAN-D4": 11.74, "B2GP-PLYP-D3(BJ)": 11.78, "CCSD(T)": 11.8}, "agreement": "They agree on its sign, and span 0.15 eV (1% of ωB97M-V's).", "of_which_eV": {"zero-point": -0.21, "spin–orbit": 0.0}}]}], "notes": ["In ωB97M-V the lowest dissociative ionisation here is e⁻ + BeMe2 → BeMe⁺ + CH3 + 2 e⁻, at 11.77 eV. It's the lowest in the other methods too.", "In ωB97M-V the lowest dissociative attachment here is e⁻ + BeMe2 → BeMe⁻ + CH3, at 3.49 eV. It's the lowest in the other methods too."]}, "structures": [{"species": "BeMe2", "spin": "singlet", "in_ωB97X-D3(BJ)": {"parts": [{"part": "Be", "count": 1, "Hirshfeld_charge_e": 0.41}, {"part": "Me", "count": 2, "distances_Å": {"Be–C": 1.688}, "Hirshfeld_charge_e": -0.2}], "angles_degrees": {"C–Be–C": [180]}, "zero_point_energy_eV": 1.96, "atoms_Å": "Be 0.000 0.000 0.000; C 1.521 -0.165 -0.711; H 1.684 -1.177 -1.100; H 1.657 0.525 -1.553; H 2.330 0.037 0.000; C -1.521 0.166 0.711; H -1.611 1.103 1.273; H -1.736 -0.648 1.413; H -2.325 0.163 -0.035"}}, {"species": "BeMe2⁺", "spin": "doublet", "⟨S²⟩_in_ωB97M-V": 0.76, "starts_relaxed": {"by the learned potential": 12, "by DFT": 2}, "in_ωB97X-D3(BJ)": {"parts": [{"part": "Be", "count": 1, "Hirshfeld_charge_e": 0.59, "Hirshfeld_spin": 0.16}, {"part": "Me", "count": 1, "distances_Å": {"Be–C": 1.68}, "Hirshfeld_charge_e": 0.02, "Hirshfeld_spin": 0.14}, {"part": "Me", "count": 1, "distances_Å": {"Be–C": 1.907}, "Hirshfeld_charge_e": 0.39, "Hirshfeld_spin": 0.7}], "angles_degrees": {"C–Be–C": [180]}, "zero_point_energy_eV": 1.854, "atoms_Å": "Be 0.000 0.000 0.000; C 1.517 -0.169 -0.702; H 1.595 -1.163 -1.149; H 1.641 0.597 -1.473; H 2.283 -0.047 0.070; C -1.723 0.194 0.795; H -1.559 1.166 1.265; H -1.689 -0.699 1.425; H -2.315 0.156 -0.123"}}], "run_times": ["ωB97X-D3(BJ) relaxations of a neutral species, with its vibrations, and its single points in four functionals and with spin–orbit coupling, and its ions at that structure, its Hartree–Fock orbitals and its dipole in small fields, in PySCF, 3 runs (4 to 9 atoms): 35 to 131 s each on 4 vCPUs (AMD EPYC, Intel Xeon).", "CCSD(T) in a quadruple-zeta basis, in PySCF, 8 runs (4 to 9 atoms): 6 to 96 s each on 4 vCPUs (AMD EPYC).", "search over the ions' shapes, conformers and spins, with the learned potential OrbMol-v2, 3 runs (4 to 9 atoms): 21 to 31 s each on 4 vCPUs (AMD EPYC).", "ωB97X-D3(BJ) relaxations of a cation, with its vibrations, and its single points in four functionals and with spin–orbit coupling, in PySCF, 3 runs (4 to 9 atoms): 17 to 202 s each on 4 vCPUs (AMD EPYC, Intel Xeon).", "ωB97X-D3(BJ) relaxations of an anion, in PySCF (9 atoms): 58 s on 4 vCPUs (Intel Xeon).", "ωB97X-D3(BJ) relaxations of an anion, with its vibrations, and its single points in four functionals and with spin–orbit coupling, in PySCF, 2 runs (4 to 5 atoms): 29 to 83 s each on 4 vCPUs (AMD EPYC)."]}